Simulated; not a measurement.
{"formula": "ZnGaON", "space_group": "Pmc2_1", "property": "Raman spectrum", "method": {"name": "harmonic modes at Γ, from force constants, Born charges and Raman tensors by perturbation theory in r²SCAN, with Placzek's formula for a powder's areas at 532 nm and 300 K, off resonance", "program": "The DFT code, with our own scripts for the modes, their symmetries and their areas", "known_error": "In our tests on 40 insulators, half of 110 measured Raman lines were met within 1.4%, and nine in ten within 7%; the line of largest area was the one that is measured strongest in 8 of 10 crystals (whose spectra we took from memory), and no efficiency was set against a measured one."}, "notes": ["Strongest means of largest area. Widths aren't calculated, and a narrow line may stand taller.", "Only a few kinds of bond are examined in naming a mode's motion, so it may also stretch others.", "Stability away from Γ wasn't calculated.", "The remaining notes are on the crystal's structure and ground state.", "The gap of an oxide of Zn, Cd, In or tetravalent Sn in r²SCAN is often half the real one."], "caution": "Some of these results are doubtful; see the notes after them.", "structure": {"cell": {"a": 3.203, "b": 5.593, "c": 5.199}, "sites": [["Zn", "2a", 0, 0.1532, 0], ["Ga", "2b", 0.5, 0.329, 0.4868], ["O", "2b", 0.5, 0.3481, 0.8582], ["N", "2a", 0, 0.1821, 0.3791]], "relaxed_in": "r²SCAN", "starting_structure": "a calculated one from the Open Quantum Materials Database"}, "values": {"lines_allowed_by_symmetry": 21, "strongest_line_cm-1": 637, "strongest_line_percent_of_area": 35, "strongest_line_efficiency_1e-9_per_cm_per_sr": 120, "total_efficiency_1e-9_per_cm_per_sr": 340, "lines": [{"frequency_cm-1": 109, "symmetry": "A2", "area_percent_of_strongest": 1, "kinetic_energy_and_motion": "Zn 88%"}, {"frequency_cm-1": 114, "symmetry": "A2", "area_percent_of_strongest": 10, "kinetic_energy_and_motion": "Ga 80%"}, {"frequency_cm-1": 114, "symmetry": "A1", "area_percent_of_strongest": 5, "kinetic_energy_and_motion": "Zn 53%, Ga 36%"}, {"frequency_cm-1": 150, "symmetry": "B2", "area_percent_of_strongest": 1, "kinetic_energy_and_motion": "Zn 60%, Ga 33%"}, {"frequency_cm-1": 153, "symmetry": "B1", "area_percent_of_strongest": 1, "kinetic_energy_and_motion": "Zn 55%, Ga 39%"}, {"frequency_cm-1": 199, "symmetry": "A1", "area_percent_of_strongest": 11, "kinetic_energy_and_motion": "Zn 51%, Ga 44%"}, {"frequency_cm-1": 259, "symmetry": "B2", "area_percent_of_strongest": "<1", "kinetic_energy_and_motion": "Zn 54%, Ga 40%"}, {"frequency_cm-1": 274, "symmetry": "A1", "area_percent_of_strongest": 64, "kinetic_energy_and_motion": "Ga 51%, Zn 45%"}, {"frequency_cm-1": 295, "symmetry": "B2", "area_percent_of_strongest": "<1", "kinetic_energy_and_motion": "Ga 57%, Zn 40%"}, {"frequency_cm-1": 333, "symmetry": "A2", "area_percent_of_strongest": 2, "kinetic_energy_and_motion": "O 94%"}, {"frequency_cm-1": 340, "symmetry": "B1", "area_percent_of_strongest": 2, "kinetic_energy_and_motion": "O 89%"}, {"frequency_cm-1": 429, "symmetry": "A1", "area_percent_of_strongest": 5, "kinetic_energy_and_motion": "O 73%, Ga 15%; stretches Ga–O"}, {"frequency_cm-1": 449, "symmetry": "B2", "area_percent_of_strongest": 5, "kinetic_energy_and_motion": "O 60%, N 23%; stretches Ga–O"}, {"frequency_cm-1": 469, "symmetry": "A1", "area_percent_of_strongest": 16, "kinetic_energy_and_motion": "O 55%, N 31%; stretches Ga–O"}, {"frequency_cm-1": 515, "symmetry": "B2", "area_percent_of_strongest": "<1", "kinetic_energy_and_motion": "O 63%, N 23%; stretches Ga–O"}, {"frequency_cm-1": 578, "symmetry": "B2", "area_percent_of_strongest": 3, "kinetic_energy_and_motion": "N 71%, O 26%"}, {"frequency_cm-1": 580, "symmetry": "A1", "area_percent_of_strongest": 13, "kinetic_energy_and_motion": "N 58%, O 37%; stretches Ga–O"}, {"frequency_cm-1": 637, "symmetry": "A1", "area_percent_of_strongest": 100, "kinetic_energy_and_motion": "N 82%"}, {"frequency_cm-1": 647, "symmetry": "B2", "area_percent_of_strongest": 18, "kinetic_energy_and_motion": "N 69%, O 28%"}, {"frequency_cm-1": 670, "symmetry": "A2", "area_percent_of_strongest": 24, "kinetic_energy_and_motion": "N 85%; stretches Ga–N"}, {"frequency_cm-1": 686, "symmetry": "B1", "area_percent_of_strongest": 2, "kinetic_energy_and_motion": "N 86%; stretches Ga–N"}], "optical_modes_by_where_symmetry_allows_them": {"Raman": "4A2", "Raman and infrared": "7A1 + 3B1 + 7B2"}, "mean_electronic_permittivity": 4.93}, "ground_state": {"method": "r²SCAN", "program": "dft", "energy_above_hull_meV_per_atom": 42, "magnetic_order": "none"}, "notes_on_the_results": {"notes": ["In the vibration at 637 cm⁻¹, with the largest move of an atom taken as 0.1 Å, the first-order changes of length include +0.05 Å for Ga–N (1.89 Å long), −0.01 to +0.03 Å for Ga–O (1.93 Å long), −0.09 to −0.03 Å for Zn–N (1.98 Å long) and −0.02 Å for Zn–O (2.07 Å long).", "With a least direct gap of only 1.67 eV in r²SCAN, the Raman strengths are rough, and in our test a gap of 1.2 eV gave ZnO the wrong strongest line. They grow fast as a gap narrows, so any error in the gap shows in them, and a laser of 2.33 eV that is near the real gap, or above it, gives other strengths, by resonance.", "Polar modes are given at their transverse frequencies, with only the Raman area that is scattered within about 15 cm⁻¹ of those. Their longitudinal and oblique waves scatter at other frequencies, up to 779 cm⁻¹, and are left out of the lines, the total and the shares.", "The remaining notes are on the crystal's structure and ground state.", "The crystal lies 42 meV per atom above another structure of this formula, one from our own calculations in space group P3m1."]}, "run_times": {"this_property": ["r²SCAN DFPT Γ-point phonons, permittivity and Born charges with their ground state (8 atoms, 160 k-points, further k-points of its own for the field's response): 31 s on 16 vCPUs (AMD EPYC).", "r²SCAN DFPT Raman tensors and χ⁽²⁾ with their ground state (8 atoms, 140 k-points, 832-point k-mesh for the density and further k-points of its own for the field's response): 3.1 min on 16 vCPUs (AMD EPYC).", "Together these used 58 vCPU-minutes."]}}